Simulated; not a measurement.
{"formula": "Rb2MnVS4", "space_group": "Fddd", "property": "altermagnetism and spin splitting", "method": {"name": "r²SCAN+rVV10", "program": "dft", "known_error": "Its classing of a given order agreed with a second analysis for all 137 antiferromagnets in our tests, so it is as sure as the calculated order and structure."}, "notes": ["The remaining notes are on the crystal's structure and ground state.", "Without a U, the gap in r²SCAN+rVV10 of a compound with moments on an open d shell can be several times too narrow.", "r²SCAN+rVV10 can choose the wrong magnetic order, or give one to a crystal that really has none."], "values": {"is_altermagnet": false, "largest_spin_moment_within_a_sphere_μB": 3.79}, "structure": {"origin_choice": 2, "cell": {"a": 5.539, "b": 13.302, "c": 23.61}, "sites": [["Rb", "16g", 0.125, 0.125, 0.3011], ["Mn", "8a", 0.125, 0.125, 0.125], ["V", "8b", 0.125, 0.125, 0.625], ["S", "32h", 0.1052, 0.2773, 0.822]], "relaxed_in": "r²SCAN+rVV10", "starting_structure": "a calculated one from the Alexandria database"}, "ground_state": {"method": "r²SCAN+rVV10", "program": "dft", "energy_above_hull_meV_per_atom": 45, "magnetic_order": "antiferromagnetic"}, "notes_on_the_results": {"notes": ["In the calculated order, spins are parallel out to 5.54 Å, and opposed in half of the Mn–Mn pairs at 6.91 Å and in all at 7.20 Å. The real crystal's pattern can be another.", "It isn't an altermagnet, since a translation takes one spin's atoms to the other's, which makes the two spins' bands the same at every k-point. None of the orders that were searched is one."]}}